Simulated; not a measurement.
{"formula": "Y4Mg5Zr", "space_group": "P4/mmm", "property": "magnetic moments under pressure", "method": {"name": "r²SCAN, from cells of slightly less and more volume with the shape and atoms relaxed, at 0 K", "program": "dft", "known_error": "In our tests of r²SCAN on three strongly magnetic metals, the net moment's fall with pressure was within 12% of the measured one in two of them, but three times too small in YFe₂, and in 29 crystals whose d ln m/d ln V was 1 or more, another meta-GGA found no magnetic order in half, and typically differed by a factor of two in the rest."}, "notes": ["The remaining notes are on the crystal's structure and ground state.", "r²SCAN can give a metal moments that are too large, or that the real one lacks, and can choose the wrong order."], "caution": "The crystal's structure or ground state is in some doubt; see the notes after the results.", "values": {"log_moment_slope_with_log_volume": 0.51, "hydrostatic_bulk_modulus_GPa": 47.3}, "structure": {"cell": {"a": 3.758, "c": 18.806}, "sites": [["Y", "2g", 0, 0, 0.1042], ["Y", "2g", 0, 0, 0.3123], ["Mg", "1c", 0.5, 0.5, 0], ["Mg", "2h", 0.5, 0.5, 0.2079], ["Mg", "2h", 0.5, 0.5, 0.4134], ["Zr", "1b", 0, 0, 0.5]], "relaxed_in": "r²SCAN", "starting_structure": "a calculated one from the Alexandria database"}, "ground_state": {"method": "r²SCAN", "program": "dft", "energy_above_hull_meV_per_atom": 39, "magnetic_order": "ferrimagnetic", "kind_of_order_is_decided_in_this_method": false}, "notes_on_the_results": {"notes": ["With 2% less and more volume (steps of 0.02 in ln V), and the shape and atoms relaxed, in the same magnetic order, the pressure changes by +0.98 and −0.91 GPa, which is a bulk modulus of 47.3 GPa. Each 1% of volume changes a by 0.36% and c by 0.28%.", "The integral of the spin density's size, which is 0.22 μB per atom, changes by −1.09% when squeezed and by +0.93% when stretched, so d ln m/d ln V is 0.51. The net moment changes by +0.044 and −0.047 μB per formula unit.", "The remaining notes are on the crystal's structure and ground state.", "The magnetic order is undecided, since the lowest states are too close to rank with confidence.", "In its magnetic order, a distortion strains the crystal by up to 0.2%, which is averaged out in the structure that is given."]}, "run_times": {"this_property": ["r²SCAN relaxation in a fixed cell, 8 runs (20 atoms, 160 k-points, spin-polarised): from 87 s (1 step) to 2.9 min (3 steps) on 16 vCPUs, summing to 17 min."]}}